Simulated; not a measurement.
{"formula": "CsKNa2I4", "space_group": "P2/m", "property": "effective masses", "method": {"name": "r²SCAN+rVV10 without spin–orbit coupling or phonons, as the bare bands' conductivity masses, averaged over each edge's carriers at 300 K", "program": "The DFT code and BoltzTraP2 26.3.1", "known_error": "In our tests against HSE06 with spin–orbit coupling, r²SCAN's mean masses were 8% off for the electrons of 12 semiconductors and 13% off for the holes of nine, which were mostly too light."}, "notes": ["A carrier's mass is the harmonic mean over directions.", "The distance to the next band is the least at one k-point, among the states within 0.1 eV of the edge.", "Spin–orbit coupling on its heavy atoms can change the masses markedly.", "The remaining notes are on the crystal's structure and ground state.", "The gap of a halide in r²SCAN+rVV10 is typically 25 to 35% too narrow, by our tests.", "With spin–orbit coupling a gap in r²SCAN+rVV10 is usually too narrow, so it needn't be nearer the real one than the gap without."], "values": {"electron_mass_mₑ": 0.33, "electron_masses_by_direction_mₑ": {"at 6° from the normal to the ab plane": 0.32, "across that direction": 0.34}, "electron_density_of_states_mass_mₑ": 0.33, "effective_density_of_conduction_states_at_300_K_per_cm3": 4.7e+18, "conduction_bottom_at": "Γ", "distance_to_the_next_conduction_band_eV": 0.64, "hole_mass_mₑ": 2.5, "hole_masses_by_direction_mₑ": {"along [101]": 1.5, "along b": 3.1, "at 3° from [10−1]": 4.2}, "hole_density_of_states_mass_mₑ": 3.0, "effective_density_of_valence_states_at_300_K_per_cm3": 1.3e+20, "valence_top_at": "Γ", "distance_to_the_next_valence_band_eV": 0.0}, "structure": {"cell": {"a": 8.357, "b": 4.781, "c": 8.602, "beta": 108.61}, "sites": [["Cs", "1a", 0, 0, 0], ["K", "1e", 0.5, 0.5, 0], ["Na", "1f", 0, 0.5, 0.5], ["Na", "1g", 0.5, 0, 0.5], ["I", "2m", 0.2508, 0, 0.7178], ["I", "2n", 0.2754, 0.5, 0.2916]], "relaxed_in": "r²SCAN+rVV10", "starting_structure": "a calculated one from the Alexandria database"}, "ground_state": {"method": "r²SCAN+rVV10", "program": "dft", "energy_above_hull_meV_per_atom": 42, "magnetic_order": "none"}, "run_times": {"this_property": ["r²SCAN+rVV10 single point with band energies, 6 runs (8 atoms, 32 k-points): from 7 s (bands at 115 k-points) to 24 s (bands at 320 k-points) on 16 vCPUs (Intel Xeon), summing to 82 s.", "BoltzTraP2, band interpolation and Boltzmann transport (8 atoms, 8 bands, 684 irreducible k-points): 22 s on 4 vCPUs (AMD EPYC).", "Together these used 23 vCPU-minutes."]}}